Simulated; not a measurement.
{"material": "amorphous Sb₂₅Si₇Se₅₅.₁Te₁₂.₉", "family": "chalcogenide glasses", "design": {"Ge": 0, "As": 0, "Sb": 25, "Si": 7, "Ga": 0, "chalcogens": {"Se": 81, "Te": 19}}, "nominal_atomic_percent": {"Sb": 25, "Si": 7, "Se": 55.08, "Te": 12.92}, "method": "Two learned potentials were used, both NEPs fitted to r²SCAN-D3. The second is the first, fitted further with 1,739 structures of Sb with S, Se or Te. The first cooled 16 melts of about 400 atoms from 1400 K at 0.5 K/ps in LAMMPS. The second cooled 16 melts of about 400 atoms from 1400 K at 0.5 K/ps in LAMMPS. The melts were cooled under 0.1 GPa, which was then released. The density and the number density are the first potential's, at 300 K, over the 16 of its glasses that stayed amorphous. The neighbours are the second's, at 300 K, over the 16 of its own that stayed amorphous, and its density is given apart, as that hasn't been compared with measurements. The mean coordination counts an atom's neighbours, which lie within 1.18 times the sum of the covalent radii. The neighbours are counted in the same way. The rest are means over small cells of about 80 atoms, which the second potential quenched faster, at its own density. r²SCAN-D3 in the DFT code relaxed the atoms without spin, with the volume held, and HSE06 was run on the result. A gap lies between a cell's highest filled and lowest empty levels at Γ. The gap without tail states leaves about four orbitals per hundred atoms out of each band. The formation energy is from the elements' crystals, with no correction. The quench is many orders of magnitude faster than any real melt's, and the glass has no hydrogen or pores, so a deposited film may be denser or lighter. This composition may crystallise or unmix when it is really melted. The potentials' structures are approximate, which can leave the gaps a little too narrow, and the second's haven't been compared with measurements. No glass with Sb and without Ge was compared with measurements. In such selenides the first potential has given Sb four Se at 2.72 Å, where measured Ge–Ga–Sb–Se glasses have three at 2.58 Å, so its network, and with it the density, may be an artefact.", "check_against_measurements": {"summary": "This method's density was compared with 44 bulk chalcogenide glasses. It was 5% low on average and 12% low at worst, and a change between any two was off by 4.4% (root mean square). Between like glasses of one series it did no better than keeping the volume of an atom constant. The error follows the composition, for a reason that is unchecked. Ge–As–Se glasses with at most 25% Ge and at least 60% Se were 6 to 10% too light and GeS₂ 12%, while selenides with 33 to 40% Ge were within 2%, glasses with Ga within about 3%, and tellurides 0 to 5% too light. The number density is the same quantity over the known mean mass, so it has the same errors. No deposited film was compared, and nor was any gap, formation energy or coordination number.", "properties": {"density": {"bar": "met", "least_change_taken_as_resolved": "13%"}, "number density": {"bar": "met", "least_change_taken_as_resolved": "13%"}}}, "density_g_per_cm3": {"mean": 4.835, "standard_error": 0.008}, "atoms_per_nm3": {"mean": 31.516, "standard_error": 0.051}, "mean_coordination": {"mean": 2.511, "standard_error": 0.006}, "formation_energy_ev_per_atom": {"mean": -0.186, "standard_error": 0.004}, "r2scan_gap_ev": null, "r2scan_gap_without_tail_states_ev": {"mean": 1.537, "standard_error": 0.037}, "hse06_gap_ev": null, "hse06_gap_without_tail_states_ev": {"mean": 1.948, "standard_error": 0.038}, "each_glass_density_g_per_cm3": [4.861, 4.873, 4.838, 4.798, 4.823, 4.846, 4.88, 4.894, 4.848, 4.8, 4.826, 4.79, 4.852, 4.812, 4.815, 4.806], "neighbours": {"Sb": {"Sb": {"number": 0.004, "distance_angstrom": 3.251}, "Se": {"number": 3.024, "distance_angstrom": 2.674}, "Te": {"number": 0.205, "distance_angstrom": 2.962}}, "Si": {"Se": {"number": 3.908, "distance_angstrom": 2.286}, "Te": {"number": 0.092, "distance_angstrom": 2.531}}, "Se": {"Sb": {"number": 1.372, "distance_angstrom": 2.674}, "Si": {"number": 0.497, "distance_angstrom": 2.286}, "Se": {"number": 0.049, "distance_angstrom": 2.375}, "Te": {"number": 0.166, "distance_angstrom": 2.575}}, "Te": {"Sb": {"number": 0.397, "distance_angstrom": 2.962}, "Si": {"number": 0.05, "distance_angstrom": 2.531}, "Se": {"number": 0.706, "distance_angstrom": 2.575}, "Te": {"number": 0.975, "distance_angstrom": 2.802}}}, "small_cells": {"asked": 6, "relaxed": 6, "with_hse06": 6, "whose_relaxation_ended_early": 0, "with_crystalline_order": 0}, "second_potentials_density_g_per_cm3": {"mean": 4.854, "standard_error": 0.008}, "notes_on_the_results": {"why_null": "Values of r2scan_gap_ev and hse06_gap_ev that aren't known to be sound are left out."}, "run_times": ["the first learned potential's quench at 0.5 K/ps in LAMMPS, 4 melts to a run, 4 runs (399 to 401 atoms): 5,718 to 6,233 s each on 4 vCPUs (AMD EPYC).", "the second learned potential's quench at 0.5 K/ps in LAMMPS, 16 melts to a run: 4,526 s on 16 vCPUs (Intel Xeon).", "the second learned potential's quench of small cells in LAMMPS, 6 cells to a run: 129 s on 8 vCPUs (AMD EPYC).", "r²SCAN-D3 relaxation of the atoms in the DFT code, 6 cells to a run: 740 s on 16 vCPUs (Intel Xeon).", "HSE06 single point, 6 cells to a run: 264 s on 16 vCPUs (Intel Xeon).", "r²SCAN-D3 single point, 6 cells to a run: 87 s on 16 vCPUs (AMD EPYC)."]}